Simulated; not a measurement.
{"formula": "Pt5Se4", "space_group": "P2_1/c", "property": "relaxed structure and ground state", "method": {"name": "r²SCAN", "program": "VASP 6.6.1", "in_general": "The crystal is relaxed with density functional theory in VASP, a plane-wave PAW code, using r²SCAN, a meta-GGA functional, with spin. DFT starts from a learned potential's guess (PET-MAD or PET-OMat) where that lies near the starting structure, and from the starting structure too where the guess goes far. A few collinear magnetic orders are tried wherever a moment survives, and the relaxation keeps the starting symmetry unless such an order lowers it. All this is at 0 K, for perfectly ordered crystals, without zero-point energy, spin–orbit coupling, a Hubbard U or long-range dispersion forces. VASP gives the energies, forces and stresses, and our own optimiser moves the atoms and the cell, with the stress corrected for the finite cutoff."}, "structure": {"cell": {"a": 6.616, "b": 4.65, "c": 11.206, "beta": 101.53}, "sites": [["Pt", "2a", 0, 0, 0], ["Pt", "4e", 0.2231, 0.1618, 0.6727], ["Pt", "4e", 0.3315, 0.6681, 0.0023], ["Se", "4e", 0.0887, 0.135, 0.362], ["Se", "4e", 0.4858, 0.5395, 0.3558]], "relaxed_in": "r²SCAN", "starting_structure": "a measured one from the Crystallography Open Database", "before_relaxation": {"space_group": "P2_1/c", "cell": {"a": 6.577, "b": 4.61, "c": 11.122, "beta": 101.59}, "sites": [["Pt", "2a", 0, 0, 0], ["Pt", "4e", 0.223, 0.163, 0.674], ["Pt", "4e", 0.331, 0.67, 0.003], ["Se", "4e", 0.089, 0.132, 0.364], ["Se", "4e", 0.491, 0.532, 0.359]]}}, "values": {"volume_Å3_per_atom": 18.76, "density_g_per_cm3": 12.7, "formation_energy_eV_per_atom": -0.378, "cohesive_energy_eV_per_atom": 4.64, "band_gap_eV": 0.0, "magnetic_order": "none"}, "measured": ["Measured at an unlisted temperature: a = 6.577 Å, b = 4.610 Å, c = 11.122 Å and β = 101.59° (Matković and Schubert, Journal of the Less Common Metals, 1977; COD 9012387). The relaxed volume is 2.2% larger. In the measured cell, the relaxed fractional coordinates put every atom within 0.06 Å of its measured place."], "notes_on_the_results": {"notes": ["Relaxed Pt₅Se₄: space group P2_1/c, 18 atoms in the primitive cell, 18.76 Å³ per atom, 12.70 g/cm³", "Neighbours: Pt1 has 2 Se at 2.45 Å and 4 Pt (2 at 2.68 and 2 at 2.69 Å). Pt2 has 4 Se (2 at 2.45, 1 at 2.58 and 1 at 2.63 Å) and 2 Pt at 2.66 and 2.69 Å [PtSe₄, with angles of 77 to 164°; 1 more Se at 3.42 Å]. Pt3 has 3 Se (1 at 2.46, 1 at 2.49 and 1 at 2.50 Å) and 3 Pt (1 at 2.66, 1 at 2.68 and 1 at 2.73 Å). Se1 has 4 Pt (2 at 2.45, 1 at 2.46 and 1 at 2.63 Å). Se2 has 4 Pt at 2.45 to 2.58 Å.", "Formation energy: −0.378 eV per atom, from fcc Pt (space group Fm-3m) and trigonal Se (space group P3_121).", "Cohesive energy: 4.64 eV per atom, from free atoms. The elements' own are Pt 5.65, Se 2.53. These all leave out spin–orbit coupling, which usually lowers a free atom's energy more than a bound one's, and so would probably lower the crystal's cohesive energy by up to about 0.35 eV per atom.", "Magnetism: no moments. No lower state came from starting with parallel spins.", "Band gap (r²SCAN): none, so it is a metal. The density of states at the Fermi level, averaged over about 0.1 eV, is 0.31 per eV per atom."]}, "run_times": {"this_calculation": ["VASP, r²SCAN single point (18 atoms, 18 k-points, spin-polarised, light settings): 7.7 min on 4 vCPUs (AMD EPYC).", "VASP, r²SCAN single point, 3 runs (18 atoms): from 2.3 min (72 k-points, light settings) to 7.7 min (144 k-points) on 16 vCPUs (AMD EPYC), summing to 15 min.", "The learned potential PET-OMat, finite-difference Hessian to precondition DFT's relaxation (18 atoms): 10 s on 4 vCPUs (AMD EPYC).", "VASP, r²SCAN relaxation (18 atoms, 72 k-points, 3 steps): 9.7 min on 16 vCPUs (AMD EPYC).", "VASP, r²SCAN single point with band energies (18 atoms, 144 k-points, bands at 588 k-points): 43 min on 16 vCPUs (AMD EPYC).", "Together these used 19 vCPU-hours."]}}